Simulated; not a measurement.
{"material": "amorphous Al₇₈Hf₁₁Ti₁₁ oxide", "family": "amorphous high-κ oxides", "design": {"base": "Al", "second": "Hf", "second_percent": 11, "third": "Ti", "third_percent": 11, "fourth": null, "fourth_percent": 0, "nitrogen": 0}, "nominal_atomic_percent": {"Al": 29.89, "Hf": 4.21, "O": 61.69, "Ti": 4.21}, "method": "One cell of this glass, which learned potentials quenched from the melt and DFT then relaxed. One cell's values scatter about the glass's. Springs kept the hot anions from pairing. So fast a quench leaves more disorder than a real glass has, and the composition may really crystallise or unmix. VASP then calculated the cells in r²SCAN+rVV10 at one k-point, without spin. A cell counts as relaxed if no force is over 0.15 eV/Å. A learned potential proposes how the ions follow a strain or a field, and directions in which it slides are pinned. That can leave one cell's modulus a fifth too high. The moduli are Voigt's averages, an upper bound. Neighbours are counted within 1.32 times the cation's usual distance to its three nearest anions, and their means are over the cations. The mean bond length averages each kind of bond's median. The formation energy is from the elements' crystals and molecules, whose runs had their own cutoff and k-meshes, with no correction. The electrons' responses are plain r²SCAN's. The spectrum is of independent electrons on a finer mesh, with the empty bands raised by HSE06's shift. Tauc's line is fitted where α is 30,000 to 100,000 per cm, and no gap is given where it ends well below the cells' lowest transitions. The index is at 633 nm, from ε∞ in a finite field, with that spectrum's dispersion.", "check_against_measurements": {"summary": "Against measurements on dense films and bulk glasses of oxides and oxynitrides, this method's mean error, and its root-mean-square error in a change, were: density 1% low and 5% (45 cases); Young's modulus 18% low and 21% (29 cases); index 1% high and 3% (34 cases); dielectric constant κ 3% low and 37% (76 cases); Tauc gap 13% low and 23% (31 cases, and 1 with no value). Over amorphous materials of all sorts, they were 1% high and 2% for 50 bond lengths, and 1% high and 13% for 53 coordination numbers. No formation energy or thermal conductivity was compared.", "properties": {"density": {"bar": "met", "least_change_taken_as_resolved": "12%"}, "Young's modulus": {"bar": "missed, with an error in a change of 21% (23% among films), against a bar of 11% and 64% for predicting no change", "least_change_taken_as_resolved": "26%"}, "refractive index": {"bar": "missed, with an error in a change of 4.1% among films, against a bar of 3.5% and 19% for predicting no change", "least_change_taken_as_resolved": "7%"}, "dielectric constant κ": {"bar": "missed, with an error in a change of 37% (45% among films), against a bar of 15% and 90% for predicting no change", "least_change_taken_as_resolved": "57%"}, "Tauc gap": {"bar": "missed, with an error in a change of 23%, against a bar of 9% and 39% for predicting no change", "least_change_taken_as_resolved": "26%"}, "mean bond length": {"bar": "missed, with an error in a change of 2.7% among films, against a bar of 2% and 22% for predicting no change", "least_change_taken_as_resolved": "4%"}, "mean coordination number": {"bar": "missed, with an error in a change of 13% (15% among films), against a bar of 10% and 69% for predicting no change", "least_change_taken_as_resolved": "17%"}}}, "atoms_in_the_cell": {"Al": 30, "Hf": 4, "O": 61, "Ti": 4}, "density_g_per_cm3": 4.187, "youngs_modulus_gpa": 145.468, "mean_coordination": 4.974, "mean_bond_length_angstrom": 1.86, "formation_energy_ev_per_atom": -3.3, "bulk_modulus_gpa": 122.12, "shear_modulus_gpa": 55.886, "failures": [], "structure_from_the_learned_potential": {"cubic_cell_side_angstrom": 10.223, "positions_angstrom": {"Al": [[6.593, 6.132, 2.659], [4.606, 5.199, 4.958], [9.009, 6.284, 0.173], [5.403, 9.494, 8.767], [6.261, 4.732, 10.202], [4.097, 8.111, 4.091], [2.923, 3.297, 3.141], [9.254, 7.812, 2.95], [10.209, 2.135, 4.546], [2.093, 10.027, 5.448], [4.749, 0.703, 5.757], [1.919, 9.287, 2.357], [5.889, 2.195, 3.268], [0.649, 1.752, 1.937], [9.318, 9.412, 5.216], [2.586, 7.57, 8.935], [8.096, 5.431, 7.563], [0.11, 8.379, 8.319], [5.446, 6.405, 7.661], [4.908, 2.082, 8.301], [8.293, 3.464, 1.337], [6.603, 9.229, 4.045], [3.356, 4.604, 8.304], [1.179, 3.981, 0.501], [0.693, 5.142, 7.898], [7.721, 1.521, 9.341], [8.042, 0.756, 2.462], [2.585, 3.072, 6.105], [3.943, 2.682, 0.628], [7.813, 8.981, 0.134]], "Hf": [[2.433, 0.25, 9.941], [1.604, 6.818, 5.757], [1.771, 6.294, 2.111], [4.457, 7.787, 0.972]], "O": [[5.858, 7.801, 3.205], [5.837, 8.13, 7.654], [1.068, 0.2, 1.319], [7.433, 2.614, 2.592], [8.275, 6.342, 3.483], [1.573, 0.92, 8.169], [7.955, 4.348, 6.16], [0.833, 2.692, 6.161], [9.987, 3.028, 1.043], [9.581, 1.301, 3.053], [2.232, 4.911, 6.794], [7.166, 3.013, 0.015], [0.31, 5.622, 0.86], [2.194, 2.292, 0.558], [5.742, 4.964, 3.66], [1.125, 6.909, 7.993], [5.576, 6.038, 1.098], [6.36, 0.471, 3.051], [10.065, 7.86, 4.817], [2.434, 4.371, 1.821], [3.776, 8.9, 9.214], [3.096, 1.265, 5.577], [9.244, 1.873, 8.535], [5.788, 2.072, 5.088], [9.526, 3.74, 4.01], [6.687, 5.591, 8.701], [3.844, 6.334, 8.387], [1.553, 2.272, 3.392], [1.308, 8.853, 9.447], [4.401, 2.587, 2.355], [8.785, 7.941, 9.122], [7.834, 5.149, 1.066], [2.739, 6.883, 0.35], [8.137, 0.453, 0.701], [8.677, 1.717, 5.738], [6.05, 8.735, 0.145], [1.746, 4.365, 9.123], [9.555, 9.471, 7.158], [3.41, 3.869, 4.699], [5.321, 5.136, 6.515], [7.2, 10.078, 8.7], [6.632, 2.376, 7.891], [0.446, 0.388, 5.227], [7.523, 9.384, 5.64], [2.083, 8.642, 6.507], [8.407, 9.317, 3.417], [7.938, 6.97, 6.756], [10.115, 5.565, 6.342], [3.694, 3.028, 7.507], [1.038, 5.787, 3.992], [5.005, 9.41, 4.936], [9.325, 5.25, 8.815], [8.482, 7.706, 1.272], [4.609, 3.92, 9.733], [3.626, 6.735, 5.136], [3.452, 7.238, 2.677], [2.588, 9.233, 3.971], [4.423, 1.293, 9.83], [4.921, 0.495, 7.471], [3.391, 9.533, 1.41], [0.704, 8.006, 2.318]], "Ti": [[9.421, 5.325, 4.639], [0.085, 1.267, 7.267], [7.27, 2.7, 6.193], [7.637, 8.603, 7.309]]}}, "structure_relaxed_by_dft": {"cubic_cell_side_angstrom": 10.219, "positions_angstrom": {"Al": [[6.589, 6.13, 2.663], [4.606, 5.193, 4.955], [9.005, 6.275, 0.175], [5.402, 9.503, 8.761], [6.259, 4.731, 10.198], [4.097, 8.105, 4.088], [2.927, 3.287, 3.142], [9.251, 7.81, 2.948], [10.208, 2.13, 4.544], [2.095, 10.018, 5.457], [4.747, 0.705, 5.758], [1.925, 9.274, 2.358], [5.884, 2.175, 3.264], [0.643, 1.742, 1.939], [9.316, 9.417, 5.217], [2.581, 7.58, 8.909], [8.095, 5.429, 7.552], [0.109, 8.38, 8.315], [5.447, 6.409, 7.66], [4.907, 2.095, 8.302], [8.288, 3.463, 1.345], [6.6, 9.219, 4.054], [3.354, 4.609, 8.296], [1.179, 3.974, 0.502], [0.69, 5.136, 7.896], [7.716, 1.531, 9.337], [8.039, 0.749, 2.464], [2.584, 3.072, 6.105], [3.947, 2.685, 0.627], [7.815, 8.981, 0.127]], "Hf": [[2.435, 0.254, 9.943], [1.6, 6.813, 5.755], [1.774, 6.289, 2.104], [4.446, 7.782, 0.943]], "O": [[5.862, 7.788, 3.223], [5.841, 8.132, 7.66], [1.071, 0.193, 1.318], [7.429, 2.601, 2.592], [8.276, 6.343, 3.476], [1.584, 0.936, 8.161], [7.945, 4.339, 6.158], [0.831, 2.698, 6.154], [9.981, 3.023, 1.048], [9.577, 1.286, 3.06], [2.225, 4.915, 6.788], [7.156, 3.015, 0.021], [0.305, 5.612, 0.868], [2.196, 2.289, 0.555], [5.747, 4.955, 3.663], [1.115, 6.906, 7.991], [5.57, 6.033, 1.1], [6.357, 0.456, 3.049], [10.07, 7.866, 4.825], [2.441, 4.365, 1.824], [3.778, 8.902, 9.209], [3.092, 1.262, 5.581], [9.237, 1.881, 8.527], [5.782, 2.062, 5.083], [9.513, 3.729, 4.003], [6.687, 5.594, 8.696], [3.846, 6.341, 8.391], [1.546, 2.275, 3.391], [1.313, 8.862, 9.432], [4.397, 2.576, 2.355], [8.775, 7.938, 9.106], [7.829, 5.148, 1.066], [2.715, 6.89, 0.336], [8.143, 0.454, 0.699], [8.672, 1.714, 5.723], [6.051, 8.735, 0.14], [1.747, 4.372, 9.123], [9.552, 9.477, 7.162], [3.408, 3.866, 4.699], [5.311, 5.137, 6.518], [7.202, 10.08, 8.697], [6.633, 2.38, 7.888], [0.451, 0.392, 5.238], [7.521, 9.39, 5.646], [2.094, 8.634, 6.523], [8.406, 9.311, 3.427], [7.926, 6.969, 6.744], [10.1, 5.559, 6.339], [3.688, 3.029, 7.504], [1.033, 5.783, 3.99], [5.0, 9.404, 4.94], [9.32, 5.248, 8.81], [8.483, 7.705, 1.265], [4.612, 3.917, 9.719], [3.617, 6.723, 5.121], [3.449, 7.252, 2.662], [2.583, 9.222, 3.978], [4.429, 1.291, 9.829], [4.925, 0.503, 7.472], [3.394, 9.53, 1.409], [0.703, 7.999, 2.323]], "Ti": [[9.414, 5.315, 4.633], [0.093, 1.278, 7.269], [7.266, 2.692, 6.187], [7.636, 8.604, 7.311]]}}, "run_times": ["melt and quench on the learned potential PET-MAD-S 1.6 (with VASP's single points, to correct its pressure), 6 runs (99 to 102 atoms): 4,633 to 5,154 s each on 4 vCPUs (AMD EPYC, Intel Xeon).", "r²SCAN+rVV10 relaxation in VASP, 6 runs (99 to 102 atoms): 173 to 765 s each on 16 vCPUs (AMD EPYC, Intel Xeon).", "r²SCAN response to a field in VASP, 4 runs (99 to 102 atoms): 900 to 1,780 s each on 16 vCPUs (AMD EPYC).", "r²SCAN+rVV10 force constants in VASP, 4 runs (99 to 102 atoms): 479 to 1,392 s each on 16 vCPUs (AMD EPYC).", "r²SCAN+rVV10 elastic constants in VASP, 6 runs (99 to 102 atoms): 659 to 1,935 s each on 16 vCPUs (AMD EPYC, Intel Xeon).", "HSE06 levels in VASP, 4 runs (99 to 102 atoms): 135 to 185 s each on 16 vCPUs (AMD EPYC).", "r²SCAN optical spectrum in VASP, 4 runs (99 to 102 atoms): 279 to 729 s each on 16 vCPUs (AMD EPYC, Intel Xeon)."]}